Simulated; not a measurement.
{"material": "amorphous Al₂O₃", "defect": "S in place of Al", "method": "These results are calculated by density functional theory, in the hybrid HSE06 unless a key names another functional. The film is modelled by 6 periodic cells, with no surface, which were chosen from 8 for a low energy and a wide gap. First the learned potential PET-MAD-S 1.6 quenched them from the melt at about 60 K/ps, with springs to keep hot anions from pairing. r²SCAN then aged each by keeping whichever of over 100 local disturbances lowered it, and r²SCAN+rVV10 relaxed it to zero stress. Plain r²SCAN then relaxed its atoms once more. Each site is a random Al atom of a cell. The film only relaxes about the defect, and isn't melted or annealed with it, so an impurity that was there during growth may be bonded otherwise. Our plane-wave PAW DFT code relaxed each charge at fixed volume and spin, first in r²SCAN (500 eV) from distorted starts and from the neighbouring charges' structures, and then in HSE06 (450 eV) from the best of those, at the k-point (¼, ¼, ¼), with Γ too for the band edges. Spin–orbit coupling and zero-point motion are left out. Charged cells have Kumagai and Oba's correction, and vertical levels that of Gake et al., both in our own code, with the film's dielectric constants from perturbation theory in r²SCAN, at Γ in one to three of its cells.", "known_error": "In our tests, mostly on vacancies, H and main-group guests in oxides and nitrides, a site's thermodynamic level in HSE06 moved by 0.05 eV in VASP at the same structures (root mean square), by 0.2 in a cell four times as large, and by 0.2 with 60% more starts, which moved a mean of six sites by 0.1. Most hardly moved, and a few by 1 eV or more. Those starts moved HSE06's vertical levels by 0.4 eV, and formation energies in both HSE06 and r²SCAN by 0.2, apart from two sites in Si₃N₄. Where we compared them, HSE06's gaps of such cells lay from about 1.5 eV under measured ones (SiO₂ and AlN) to about 1 over (Nb₂O₅), so whether a level near an edge is in a real film's gap isn't settled.", "check_against_measurements": "In HSE06, eleven vertical levels in amorphous oxides were 0.9 eV from measured absorption, photoemission and detrapping energies (root mean square), which misses our bar of 0.6, though an absorption also has the attraction that these leave out. The error in a change was 1.2 eV, against 2.1 for predicting none. HSE06's thermodynamic levels in two silicate glasses failed against redox potentials in melts: under 80% of pairs were in order, and changes were worse than predicting none. A melt compensates each charge and these cells don't, and the errors follow the defect's charge, by about 1 eV for each unit.", "definitions": "A level is the Fermi level at which two relaxed charges are equal in energy, whatever barrier lies between them. A vertical level keeps the atoms of its first charge, and has no attraction between electron and hole. Each method's edges are its own highest filled and lowest empty levels of the same cell with nothing added. They can be tail states, and they and the film's own traps can lie on the miscoordinated atoms that a fast quench leaves. U is the level at which a charge gains an electron less that at which it loses one. It is given only at sites where every carrier is on or beside the defect, and the spin on the S changes in both steps with no bond between anions made or broken, so its mean needn't be the difference of the mean levels. A carrier counts as spread if under about half of it lies in a sphere of 15 atoms' volume. So small a cell can't hold a shallow, hydrogen-like state. A state with no unpaired electron is spin-restricted. Each method has its own state of each charge, which is the lowest that it found, except that one with a spread carrier has to be 0.7 eV lower to count, and one with a carrier trapped elsewhere 0.5 eV. Charges that weren't tried can be lower, as the film itself can trap further carriers. A bond is any contact within 0.45 Å of the covalent radii's sum that no third atom bridges at over 80°. Formation energies have the Fermi level at the method's own valence edge, and exchange atoms with orthorhombic S₈ and fcc Al. They leave out what the glass itself gained, where undoing the defect shows a gain. If the S held all the change, its formal valence would be the charge plus 3.", "charges_tried": ["+3", "+2", "+1", "0"], "sites": 6, "levels": [{"charges": "+3/+2", "above_valence_edge_in_hse06_ev": {"mean": 2.54, "standard_deviation": 0.49, "sites": 6}, "below_conduction_edge_in_hse06_ev": {"mean": 2.93, "standard_deviation": 0.41, "sites": 6}, "above_valence_edge_by_site_in_hse06_ev": [3.11, 3.03, 2.09, 2.57, 1.89, 2.52], "above_valence_edge_in_r2scan_ev": {"mean": 1.38, "standard_deviation": 0.5, "sites": 6}}, {"charges": "+2/+1", "above_valence_edge_in_hse06_ev": {"mean": 0.49, "standard_deviation": 0.42, "sites": 6}, "below_conduction_edge_in_hse06_ev": {"mean": 4.97, "standard_deviation": 0.34, "sites": 6}, "above_valence_edge_by_site_in_hse06_ev": [0.54, 0.69, 0.98, 0.69, 0.28, -0.24], "above_valence_edge_in_r2scan_ev": {"mean": -0.27, "standard_deviation": 0.43, "sites": 6}, "notes_on_hse06": ["At 1 of the 6 sites it lies below the valence edge, so charge +2 is at best metastable."]}, {"charges": "+1/0", "above_valence_edge_in_hse06_ev": {"mean": 3.54, "standard_deviation": 0.26, "sites": 6}, "below_conduction_edge_in_hse06_ev": {"mean": 1.92, "standard_deviation": 0.31, "sites": 6}, "above_valence_edge_by_site_in_hse06_ev": [3.26, 3.83, 3.71, 3.29, 3.76, 3.38], "above_valence_edge_in_r2scan_ev": {"mean": 2.52, "standard_deviation": 0.29, "sites": 6}}, {"charges": "+3/+1", "above_valence_edge_in_hse06_ev": {"mean": 1.51, "standard_deviation": 0.33, "sites": 6}, "below_conduction_edge_in_hse06_ev": {"mean": 3.95, "standard_deviation": 0.21, "sites": 6}, "above_valence_edge_by_site_in_hse06_ev": [1.83, 1.86, 1.54, 1.63, 1.08, 1.14], "above_valence_edge_in_r2scan_ev": {"mean": 0.56, "standard_deviation": 0.34, "sites": 6}}], "vertical_levels": [{"from_charge": "+2", "to_charge": "+3", "above_valence_edge_in_hse06_ev": {"mean": -1.05, "standard_deviation": 0.44, "sites": 5}, "below_conduction_edge_in_hse06_ev": {"mean": 6.52, "standard_deviation": 0.39, "sites": 5}, "above_valence_edge_by_site_in_hse06_ev": [-0.55, -1.44, -0.79, null, -1.58, -0.88], "notes_on_hse06": ["At 5 of the 6 sites it lies within the valence band.", "At 1 of the 6 sites there is no value, as a carrier lay away from the defect, the orbital nearest the gap wasn't the defect's, the changed state wasn't found on it, or a calculation failed. The mean leaves such sites out."]}, {"from_charge": "+2", "to_charge": "+1", "above_valence_edge_in_hse06_ev": {"mean": 2.99, "standard_deviation": 0.42, "sites": 6}, "below_conduction_edge_in_hse06_ev": {"mean": 2.47, "standard_deviation": 0.35, "sites": 6}, "above_valence_edge_by_site_in_hse06_ev": [3.56, 2.78, 3.4, 2.53, 2.65, 3.05]}, {"from_charge": "+1", "to_charge": "+2", "above_valence_edge_in_hse06_ev": {"mean": -0.81, "standard_deviation": 0.08, "sites": 3}, "below_conduction_edge_in_hse06_ev": {"mean": 6.31, "standard_deviation": 0.14, "sites": 3}, "above_valence_edge_by_site_in_hse06_ev": [null, -0.88, -0.83, -0.72, null, null], "notes_on_hse06": ["At 3 of the 6 sites there is no value, as a carrier lay away from the defect, the orbital nearest the gap wasn't the defect's, the changed state wasn't found on it, or a calculation failed. The mean leaves such sites out.", "At 3 of the 6 sites it lies within the valence band."]}, {"from_charge": "0", "to_charge": "+1", "above_valence_edge_in_hse06_ev": {"mean": 0.35, "standard_deviation": 0.34, "sites": 6}, "below_conduction_edge_in_hse06_ev": {"mean": 5.11, "standard_deviation": 0.25, "sites": 6}, "above_valence_edge_by_site_in_hse06_ev": [0.45, 0.85, 0.32, 0.51, 0.09, -0.13], "notes_on_hse06": ["At 1 of the 6 sites it lies within the valence band."]}], "u_by_charge_in_hse06_ev": {"+2": {"mean": -2.05, "standard_deviation": 0.63, "sites": 6}, "+1": {"mean": 3.05, "standard_deviation": 0.43, "sites": 6}}, "states_in_hse06": [{"charge": "+3", "sites_where_it_is_the_lowest_of_the_charges_tried_somewhere_in_the_gap": 6, "sites_by_unpaired_electrons": {"0": 6}, "bonds_of_the_added_S": {"O": {"mean_number": 4.2, "mean_length_angstrom": 1.5}}, "formation_energy_in_r2scan_ev": {"mean": 4.42, "standard_deviation": 0.71, "sites": 6}}, {"charge": "+2", "sites_by_where_its_carriers_lie": {"on or beside the defect": 6}, "sites_where_it_is_the_lowest_of_the_charges_tried_somewhere_in_the_gap": 0, "sites_by_unpaired_electrons": {"1": 6}, "sites_by_element_with_most_spin": {"S": 5, "O": 1}, "spin_on_the_added_S_where_the_state_has_unpaired_electrons": {"mean": 0.36, "standard_deviation": 0.06, "sites": 6}, "bonds_of_the_added_S": {"O": {"mean_number": 4.2, "mean_length_angstrom": 1.65}}, "formation_energy_in_r2scan_ev": {"mean": 5.81, "standard_deviation": 0.58, "sites": 6}}, {"charge": "+1", "sites_by_where_its_carriers_lie": {"on or beside the defect": 6}, "sites_where_it_is_the_lowest_of_the_charges_tried_somewhere_in_the_gap": 6, "sites_by_unpaired_electrons": {"0": 6}, "bonds_of_the_added_S": {"O": {"mean_number": 3.2, "mean_length_angstrom": 1.58}}, "formation_energy_in_r2scan_ev": {"mean": 5.53, "standard_deviation": 0.45, "sites": 6}}, {"charge": "0", "sites_by_where_its_carriers_lie": {"on or beside the defect": 6}, "sites_where_it_is_the_lowest_of_the_charges_tried_somewhere_in_the_gap": 6, "sites_by_unpaired_electrons": {"1": 6}, "sites_by_element_with_most_spin": {"S": 6}, "spin_on_the_added_S_where_the_state_has_unpaired_electrons": {"mean": 0.61, "standard_deviation": 0.01, "sites": 6}, "bonds_of_the_added_S": {"O": {"mean_number": 2.2, "mean_length_angstrom": 1.6}}, "formation_energy_in_r2scan_ev": {"mean": 8.06, "standard_deviation": 0.3, "sites": 6}}], "film": {"cells": 6, "atoms_in_a_cell": {"Al": 44, "O": 66}, "atoms_of_all_its_cells_by_number_of_bonds_in_r2scan": {"Al": {"4": 123, "5": 122, "6": 19}, "O": {"2": 13, "3": 342, "4": 41}}, "density_in_r2scan_rvv10_g_per_cm3": 3.18, "static_dielectric_constant_in_r2scan": 7.95, "electronic_dielectric_constant_in_r2scan": 2.79, "gap_in_hse06_ev": 5.46, "gap_in_r2scan_ev": 4.36, "cells_found_to_trap_one_hole_stably_with_nothing_added_in_hse06": "6 of 6", "level_of_that_hole_above_valence_edge_in_hse06_ev": {"mean": 0.62, "standard_deviation": 0.25, "sites": 6}, "cells_found_to_trap_one_electron_stably_with_nothing_added_in_hse06": "0 of 6"}, "run_times": ["a batch of r²SCAN relaxations in our DFT code, 160 runs (110 atoms): 11 to 777 s each on 16 vCPUs (AMD EPYC, Intel Xeon).", "a batch of r²SCAN single points in our DFT code, 6 runs (110 atoms): 9 to 12 s each on 16 vCPUs (AMD EPYC).", "a batch of HSE06 relaxations in our DFT code, 39 runs (110 atoms): 52 to 413 s each on 16 vCPUs (AMD EPYC, Intel Xeon).", "a batch of HSE06 single points in our DFT code, 12 runs (110 atoms): 19 to 645 s each on 16 vCPUs (AMD EPYC)."]}